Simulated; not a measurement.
{"formula": "BaV(SO4)2", "space_group": "R-3", "property": "band gap and magnetic moments under pressure", "method": {"name": "r²SCAN+U (U = 1 eV on V), from cells of slightly less and more volume with the shape and atoms relaxed, at 0 K", "program": "dft", "known_error": "In our tests of r²SCAN on nine mostly stiff crystals without moments, the gap's dE/d ln V was on average 1.0 eV from the measured one and its dE/dP 7 meV per GPa, though a soft crystal's error per GPa can be many times that, and those tests say nothing of a magnet's slopes."}, "notes": ["The remaining notes are on the crystal's structure and ground state.", "In our tests on oxides, the gap in r²SCAN with a U missed measured ones by 0.5 eV on average, and was about as often too wide as too narrow.", "r²SCAN+U can choose the wrong magnetic order, or give one to a crystal that really has none."], "caution": "Some of these results are doubtful; see the notes after them.", "structure": {"cell": {"a": 4.932, "c": 22.141}, "sites": [["Ba", "3a", 0, 0, 0], ["V", "3b", 0, 0, 0.5], ["S", "6c", 0, 0, 0.2449], ["O", "6c", 0, 0, 0.312], ["O", "18f", 0.0133, 0.2922, 0.2246]], "relaxed_in": "r²SCAN+U (U = 1 eV on V)", "starting_structure": "a calculated one from the Alexandria database"}, "values": {"gap_slope_with_pressure_meV_per_GPa": null, "gap_slope_with_log_volume_eV": null, "least_direct_gap_slope_with_log_volume_eV": -0.45, "log_moment_slope_with_log_volume": 0.0, "hydrostatic_bulk_modulus_GPa": 57.7}, "ground_state": {"method": "r²SCAN+U", "program": "dft", "energy_above_hull_meV_per_atom": 44, "band_gap_eV": 3.74, "magnetic_order": "ferromagnetic", "kind_of_order_is_decided_in_this_method": false}, "notes_on_the_results": {"notes": ["With 2% less and more volume (steps of 0.02 in ln V), and the shape and atoms relaxed, in the same magnetic order, the pressure changes by +1.23 and −1.08 GPa, which is a bulk modulus of 57.7 GPa. Each 1% of volume changes a by 0.21% and c by 0.58%.", "The r²SCAN+U gap changes by +8 meV when squeezed and by −31 meV when stretched. Those make no single slope, as the bottom of the conduction bands moves to another k-point when stretched. The squeezed side alone gives a dE/d ln V of −0.40 eV and the stretched side −1.56, and neither counts as a result.", "The least direct gap changes by +9 meV when squeezed and by −9 meV when stretched, so its dE/d ln V is −0.45 eV and its dE/dP is 7.8 meV per GPa.", "The integral of the spin density's size, which is 0.26 μB per atom, changes by −0.01% when squeezed and by +0.01% when stretched, so d ln m/d ln V is 0.00. The net moment doesn't change.", "A slope of under 1 eV in the volume is within the method's error, so even its sign is unsure.", "The remaining notes are on the crystal's structure and ground state.", "The magnetic order is undecided, since the lowest states are too close to rank with confidence."]}, "run_times": {"this_property": ["r²SCAN+U relaxation in a fixed cell, 5 runs (12 atoms, 256 k-points, spin-polarised): from 13 s (1 step) to 28 s (4 steps) on 16 vCPUs (Intel Xeon), summing to 1.9 min.", "r²SCAN+U single point with band energies, 3 runs (12 atoms, 256 k-points, spin-polarised): from 12 s (bands at 34 k-points) to 28 s (bands at 53 k-points) on 16 vCPUs (Intel Xeon), summing to 54 s.", "Together these used 45 vCPU-minutes."]}}